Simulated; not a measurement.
{"formula": "Na4U3MoN8", "space_group": "R-3m", "property": "magnetic ground state among collinear orders", "method": {"name": "r²SCAN", "program": "dft", "known_error": "On compounds of Ce, Yb and the actinides in our tests, it told rightly whether a magnet has a net moment or is an antiferromagnet in 29 of 41, and gave moments to 30 of 43 that have no magnetic order. Its competing phases and elements may have used any of our builds. Put on one zero, their energies agreed within 0.13 meV per atom in nine of ten, but about one magnetic run in fifty ended in another state."}, "notes": ["The moments are spins alone, and a site's is that within a sphere whose radius is about 0.4 of its atom's shortest bond.", "The values with spin–orbit coupling rest on a further run, with no atom moved and the spins started along c. All the others leave it out. A small change in an actinide's spin doesn't show that the coupling matters little.", "A partly filled 5f shell has several states in r²SCAN, and a calculation can end in one that is up to 0.1 eV per atom above the lowest, with another gap and another ranking of the magnetic orders. In our tests against measurement, r²SCAN bound U₂N₃ too strongly, by 0.12 to 0.15 eV per atom, though it had UN's formation energy right.", "The moments on uranium are the spins alone, without the orbital moment, which opposes the spin and is usually as large or larger. The real moments on uranium, and their order, may be quite different, or they may vanish.", "r²SCAN puts the filled 5f levels of uranium too high and the empty ones too low, so the real gap may be much wider than r²SCAN's.", "The ground state's band edges weren't searched for again with spin–orbit coupling, so its gap with that may be too wide. The ground state's two gaps alone don't show whether spin–orbit coupling has inverted the bands.", "With spin–orbit coupling a gap in r²SCAN is usually too narrow, unless the bands are inverted, so it needn't be nearer the real one than the gap without."], "caution": "Some of these results are doubtful; see the notes after them.", "structure": {"cell": {"a": 6.795, "c": 16.838}, "sites": [["Na", "3a", 0, 0, 0], ["Na", "9e", 0.5, 0, 0], ["U", "9d", 0.5, 0, 0.5], ["Mo", "3b", 0, 0, 0.5], ["N", "6c", 0, 0, 0.2301], ["N", "18h", 0.1636, 0.8364, 0.1045]], "relaxed_in": "r²SCAN", "starting_structure": "a calculated one from the Alexandria database"}, "values": {"magnetic_order": "antiferromagnetic", "kind_of_order_is_decided_in_this_method": false, "net_moment_μB_per_formula_unit": 0.0, "site_moments_μB": {"U": [0.7, -0.7, 0.24, -0.24, 0.0], "Mo": [1.42, -1.42]}, "with_spin_orbit": {"sizes_of_spin_moments_μB": {"U": {"from": 0.0, "to": 0.57}, "Mo": 1.41}}, "without_it_on_the_same_k_points": {"sizes_of_spin_moments_μB": {"U": {"from": 0.0, "to": 0.7}, "Mo": 1.42}}, "list_of_orders": [{"order": "spins opposed in all of the Mo–Mo pairs at 6.85 Å (0.1 μB on U)", "energy_meV_per_magnetic_atom": -2.1}, {"order": "parallel spins (0.1 μB on U)", "energy_meV_per_magnetic_atom": 0}, {"order": "spins opposed in all of the Mo–U pairs at 3.39 Å and 5/6 of the Mo–Mo pairs at 6.85 Å (0.5 μB on only 1/3 of the U)", "energy_meV_per_magnetic_atom": 4.9}]}, "ground_state": {"method": "r²SCAN", "program": "dft", "energy_above_hull_meV_per_atom": 69}, "notes_on_the_results": {"notes": ["By their coarse meshes of k-points, the list's energies can be several meV off.", "The magnetic order is undecided, since the states that were compared may fill their orbitals differently. The values are for the one that ends lowest. Spins are opposed in all of the Mo–U pairs at 3.40 Å.", "This is the lowest state found from eight collinear starts. The list's distances and energies, per magnetic atom, are from rougher runs with fewer k-points, on the structure relaxed from parallel spins. The order that ends lowest has 2/3 of U–U at 3.39 Å, half of Mo–U at 3.39 Å and 5/6 of Mo–Mo at 6.85 Å opposed. With the two compared states relaxed and with the full k-points, this state lies 26 meV per magnetic atom below parallel spins. The list leaves out further states, from +10.6 up. In the list, the states at 0 and +4.9 are metals. The atoms that count as magnetic here are 1/3 of the U and all of the Mo.", "This order drops a symmetry axis through the Mo ions, whose partly filled d level can then take a filling of its orbitals that parallel spins may have missed. So its difference from parallel spins may not be a coupling of the spins, and the order is in doubt.", "In its magnetic order, a distortion strains the crystal by up to 0.8% and shifts atoms by up to 0.04 Å, which is averaged out in the structure that is given. Before that averaging, 1/3 of U has 6 N (2 at 2.23 and 4 at 2.25 Å) and 2/3 has 6 N (2 at 2.16, 2 at 2.21 and 2 at 2.23 Å).", "The spins lie far apart for so large a coupling. So the final difference probably comes from a distortion or a state that only one of the orders reached."]}}